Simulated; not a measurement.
{"step": "CH3C(CH2)(O)C(CH)CH2* + O* → CH3C(CH)(O)C(CH)CH2* + OH*", "face": "Ru(10-11)", "about": "Part of a network of reactions for the thermal atomic layer deposition of Ru on itself. The slab was cut from the crystal at rev-vdW-DF2's lattice (a = 2.711, c = 4.276 Å), and is 6.5 Å thick, with its lowest 50% of atoms held. In rev-vdW-DF2 its surface energy is 10% above that of the lowest face that was tried, (0001). In rev-vdW-DF2's tests of this slab with Cl, CO and an adatom, a finer k-mesh than the energies' moved an energy of adsorption by up to 0.02 eV (1.0%), a wider cell (where the site was the same) by 0.008 eV (0.4%), and more held layers by 0.09 eV (4.8%), where the percentages are of those energies' mean size.", "method": "Plane-wave PAW DFT in our DFT code. rev-vdW-DF2 made the structures and vibrations, from starts that learned potentials proposed, and r²SCAN+rVV10, optB88-vdW and RPBE are single points on those structures. optB88-vdW is close kin to rev-vdW-DF2, so their agreement shows little, and RPBE has no dispersion, so it binds large fragments too weakly. A star marks what is adsorbed. Each fragment is alone in its cell on a clean face, where a film that grows is crowded and rough. Energies are electronic, with no zero-point energy unless they say so. The slab is Ru56, with its lowest 28 atoms held, in a cell of 0.93 nm² by 25 Å, with a dipole correction. Its k-mesh is 2×2 shifted for structures and 3×3 for energies, which are extrapolated from a Gaussian smearing of 0.2 eV. Each energy had a search for lower electronic states. rev-vdW-DF2's also tested for a magnet, and the other methods have spin only where it found one. Wavenumbers are with the slab held still, so by the reduced mass the stretch of a bond to one of its atoms is too low, by up to about half where that atom is much the lighter. Reactants and products are each at their lowest found, and apart, from runs that aren't among those timed here. Atoms count as bonded within 1.22 times the sum of their covalent radii plus 0.1 Å, and hollows of different stacking aren't told apart.", "search": "The learned potential PET-MAD began 18 scans and 40 guesses with the bonds half made, and refined the lowest, which it also tried at 24 other places. Another learned potential climbed from 32 copies of the lowest tops. DFT tried 4 of the lowest paths, and a lower one may exist. Moves between sites and conformers are taken to be faster than the step. One calculator jumped between all these structures, which is the likely cause of any warning on its trajectory's energy.", "known_errors": ["Against 15 barriers of small molecules on Ru, Rh, Ir and NiAl, derived from measurements (three are those of functionals that match molecular beams, one of them RPBE), the mean absolute error was 0.41 eV (46% of the mean size) in rev-vdW-DF2, 0.50 (55%) in r²SCAN+rVV10, 0.35 (39%) in optB88-vdW and 0.16 (18%) in RPBE. On average rev-vdW-DF2 put the 7 from the gas 0.56 eV (77%) too low, the 5 splittings on the surface 0.29 eV (31%) too low and the 3 recombinations 0.28 eV (22%) too high. In rev-vdW-DF2, 29 differences between them of over 0.2 eV (0.87 on average) were 58% off, and 86% had the right sign. So rev-vdW-DF2 missed our pass mark (0.2 eV and 25%, with differences under 50% off and 85% right in sign). RPBE met it. Trends between faces are barely tested. No measured case had a halogen, a precursor or a large ligand, or was on Mo or a silicide.", "A random 162 steps were searched again on PET-MAD alone, about three times as hard and from another seed. In rev-vdW-DF2 its top was over 0.1 eV lower (about 14% of a typical barrier) in 24, and that much higher in 11. Only 10 of the lower ones were converged saddles that lead to the products, and those were at most 0.5 eV lower.", "As a test of the program alone, VASP made r²SCAN+rVV10 single points on the same structures for 1099 steps of smaller fragments without spin. Its barriers differed from our DFT code's by a mean 0.004 eV (0.6% of their mean size), and by at most 0.03."], "outcome": "The top is a saddle that was converged on DFT's forces, with a negative curvature along its mode. DFT relaxations from its two sides gave the structures before and after it. Those could stop at 0.05 eV/Å, so either may be a shelf and no true minimum.", "top_above_the_reactants_eV": {"rev-vdW-DF2": 1.56, "r²SCAN+rVV10": 1.72, "optB88-vdW": 1.57, "RPBE": 1.59, "range": "0.16 eV, 10% of their mean size (0.16 eV without RPBE)"}, "reaction_energy_eV": {"rev-vdW-DF2": 0.6, "r²SCAN+rVV10": 0.56, "optB88-vdW": 0.66, "RPBE": 0.74, "range": "0.18 eV, 28% of their mean size (0.10 eV without RPBE)", "signs": "agree"}, "rates": {"about": "By transition-state theory, at kT/h over the highest in free energy of the top and the two sides, with no tunnelling, diffusion or count of equivalent paths. Where two fragments meet, a constant is per site, and is to be multiplied by both coverages. The adsorbate's atoms vibrate harmonically on a rigid slab, with imaginary modes and those under 50 cm⁻¹ raised to that, which understates the entropy of what is loosely bound.", "°C": [200, 300, 400], "forward": {"rev-vdW-DF2_zero_point_change_to_the_top_eV": -0.13, "rev-vdW-DF2_prefactor_over_the_top_at_300_°C_per_s": "7.9e+12", "log10_rate_constant_per_s": {"rev-vdW-DF2": [-2.3, 0.4, 2.3], "r²SCAN+rVV10": [-4.1, -1.1, 1.1], "optB88-vdW": [-2.5, 0.3, 2.2], "RPBE": [-2.7, 0.1, 2.0], "range": [1.8, 1.5, 1.2], "range_without_RPBE": [1.8, 1.5, 1.2]}}, "backward": {"rev-vdW-DF2_zero_point_change_to_the_top_eV": -0.11, "rev-vdW-DF2_prefactor_over_the_top_at_300_°C_per_s": "3.1e+12", "log10_rate_constant_per_s": {"rev-vdW-DF2": [3.5, 5.0, 6.2], "r²SCAN+rVV10": [1.3, 3.3, 4.7], "optB88-vdW": [3.9, 5.4, 6.5], "RPBE": [4.6, 6.0, 6.9], "range": [3.3, 2.7, 2.2], "range_without_RPBE": [2.6, 2.1, 1.8]}}}, "in_rev-vdW-DF2": {"apart": {"CH3C(CH2)(O)C(CH)CH2*": "C to 3 Ru; C to 1 Ru (×3); O to 2 Ru", "O*": "O to 3 Ru", "CH3C(CH)(O)C(CH)CH2*": "C to 2 Ru (×3); C to 1 Ru; O to 2 Ru", "OH*": "O to 3 Ru"}, "along_the_path": {"before": {"eV_against_the_top_on_the_structures_mesh": -0.85, "parting_C8–H9_Å": 1.15, "forming_H9–O16_Å": 2.56, "bonded": "C to 2 Ru (×2); C to 1 Ru (×2); H to 1 Ru; O to 2 Ru (×2)"}, "top": {"eV_against_the_top_on_the_structures_mesh": 0.0, "parting_C8–H9_Å": 1.42, "forming_H9–O16_Å": 1.34, "bonded": "C to 2 Ru (×2); C to 1 Ru (×2); O to 2 Ru (×2)"}, "after": {"eV_against_the_top_on_the_structures_mesh": -0.82, "parting_C8–H9_Å": 2.58, "forming_H9–O16_Å": 0.98, "bonded": "C to 2 Ru (×2); C to 1 Ru (×2); O to 2 Ru (×2)"}}, "at_the_top": {"bonds_to_the_slab_Å": {"C1–Ru(s)": [2.06, 2.09], "C3–Ru(s)": [2.17], "C4–Ru(s)": [2.24], "C8–Ru(s)": [2.1, 2.26], "O15–Ru(s)": [2.05, 2.13], "O16–Ru(s)": [2.01, 2.03]}, "own_bonds_Å": {"C1–C3": 1.48, "C3–C4": 1.42, "C3–C7": 1.55, "C7–C8": 1.53, "C7–C11": 1.52, "C7–O15": 1.46}, "bader_charge_e": -1.8, "bader_charges_e": {"C1": -0.32, "C3": -0.1, "C4": -0.14, "C7": 0.47, "C8": -0.44, "C11": 0.03, "O15": -0.94, "O16": -0.9}, "work_function_eV": {"clean": 5.2, "with_it": 4.55}, "d_band_centre_of_the_bonded_atoms_when_clean_eV": -1.38, "largest_move_of_a_slab_atom_Å": 0.26, "wavenumbers_cm-1": "1580i 136 154 193 221 230 262 277 292 319 333 425 449 463 507 514 533 568 600 615 630 714 738 757 794 880 893 919 994 1042 1067 1101 1131 1158 1200 1237 1282 1347 1423 1425 1431 2939 2941 2953 2998 3016 3020 3086", "structure_Å": "C1 0.00 0.00 1.54; H2 -0.58 -0.61 2.26; C3 0.90 1.04 2.07; C4 0.42 2.36 2.26; H5 -0.67 2.50 2.31; H6 1.00 3.10 2.83; C7 2.41 0.72 2.28; C8 3.05 1.92 1.58; H9 4.46 1.85 1.59; H10 3.02 2.82 2.22; C11 2.85 0.47 3.71; H12 3.93 0.27 3.74; H13 2.64 1.35 4.33; H14 2.31 -0.40 4.12; O15 2.67 -0.50 1.52; O16 5.80 1.91 1.55; Ru(s) -0.92 0.57 -0.24; Ru(s) 1.21 -0.88 0.14; Ru(s) 1.26 2.11 0.21; Ru(s) 3.83 1.95 -0.37; Ru(s) 3.85 -0.77 -0.23; Ru(s) 6.10 3.29 0.09; Ru(s) 6.12 0.59 0.08"}}, "run_times": ["a search for a fragment's poses with the learned potential PET-MAD (71 atoms): 582 s on 16 vCPUs (AMD EPYC).", "a search for a step's saddles with the learned potential PET-MAD (72 atoms): 1,276 s on 16 vCPUs (Intel Xeon).", "rev-vdW-DF2 search for a saddle and its ends in our DFT code, with the learned potential PET-MAD choosing the steps, 2 runs (72 atoms): 534 to 630 s each on 16 vCPUs (AMD EPYC, Intel Xeon).", "rev-vdW-DF2 relaxation of a slab in our DFT code (56 atoms): 27 s on 16 vCPUs (AMD EPYC).", "rev-vdW-DF2 single point on a slab in our DFT code, with a search for lower electronic states, 3 runs (56 to 72 atoms): 19 to 439 s each on 16 vCPUs (AMD EPYC).", "r²SCAN+rVV10 single point on a slab in our DFT code, with a search for lower electronic states, 2 runs (56 to 72 atoms): 107 to 324 s each on 16 vCPUs (AMD EPYC, Intel Xeon).", "optB88-vdW single point on a slab in our DFT code, with a search for lower electronic states, 2 runs (56 to 72 atoms): 68 to 126 s each on 16 vCPUs (Intel Xeon).", "RPBE single point on a slab in our DFT code, with a search for lower electronic states, 2 runs (56 to 72 atoms): 29 to 47 s each on 16 vCPUs (AMD EPYC).", "searches for saddles and their ends with a learned potential, and not DFT (72 atoms): 20 s on one shared H100.", "rev-vdW-DF2 force constants of an adsorbate by finite differences in our DFT code, 3 runs (72 atoms): 356 to 638 s each on 16 vCPUs (AMD EPYC, Intel Xeon)."]}